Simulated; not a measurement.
{"formula": "Ba2B2O5", "space_group": "P-1", "property": "dielectric response", "method": {"name": "r²SCAN perturbation theory, at 0 K", "program": "dft", "known_error": "In our tests against measurements, in r²SCAN, electronic permittivities of main-group and closed-shell compounds were typically 4% too high (65 crystals), and static ones under 20 were 4% off (85, mostly measured at room temperature)."}, "notes": ["The indices and the reflectance, at normal incidence, hold well below the gap and above the vibrations, and the polarisability is by Clausius and Mossotti's relation. A single permittivity is a mean over directions, and the single index and the reflectance follow from the mean electronic permittivity. The principal indices are listed lowest first, and the birefringence is their spread.", "Tensors have x along a and y in the plane of a and b, and a Born tensor is that of the atom at its site's listed position, with a row for each direction of the field. An element's sites are numbered in the structure's order.", "The listed frequencies are harmonic, at Γ and transverse, with each degenerate set given once. Stability away from Γ wasn't calculated.", "The remaining notes are on the crystal's structure and ground state.", "The gap in r²SCAN is typically 20 to 30% too narrow, by our tests."], "structure": {"cell": {"a": 4.341, "b": 6.446, "c": 10.413, "alpha": 77.23, "beta": 88.77, "gamma": 86.83}, "sites": [["Ba", "2i", 0.2163, 0.1831, 0.0754], ["Ba", "2i", 0.2611, 0.7221, 0.5905], ["B", "2i", 0.3088, 0.6259, 0.2064], ["B", "2i", 0.3343, 0.1422, 0.6822], ["O", "2i", 0.1973, 0.4285, 0.2444], ["O", "2i", 0.2271, 0.1572, 0.5583], ["O", "2i", 0.285, 0.9764, 0.7841], ["O", "2i", 0.2873, 0.7509, 0.0836], ["O", "2i", 0.4715, 0.6894, 0.3088]], "relaxed_in": "r²SCAN", "starting_structure": "a calculated one from the Materials Project"}, "values": {"static_permittivity": 9.23, "electronic_permittivity": 2.87, "ionic_permittivity": 6.35, "refractive_index": 1.7, "principal_refractive_indices": [1.639, 1.719, 1.726], "birefringence": 0.086, "reflectance_below_the_gap": 0.067, "electronic_polarisability_Å3_per_formula_unit": 13.0, "static_permittivity_tensor": [[8.7, 0.15, 0.37], [0.15, 9.6, 1.09], [0.37, 1.09, 9.38]], "electronic_permittivity_tensor": [[2.78, 0.12, 0.06], [0.12, 2.91, -0.04], [0.06, -0.04, 2.93]], "born_charges_e": [{"site": "Ba1", "mean": 2.66, "tensor": [[2.83, -0.04, 0.03], [-0.06, 2.52, 0.17], [0, 0.16, 2.61]]}, {"site": "Ba2", "mean": 2.64, "tensor": [[2.77, -0.07, -0.05], [-0.06, 2.58, -0.14], [-0.02, -0.15, 2.58]]}, {"site": "B1", "mean": 2.1, "tensor": [[1.19, 0.92, 0.56], [0.99, 2.46, -0.52], [0.49, -0.52, 2.65]]}, {"site": "B2", "mean": 2.01, "tensor": [[1.27, 1.0, 0.34], [1.05, 2.04, -0.36], [0.48, -0.25, 2.73]]}, {"site": "O1", "mean": -1.94, "tensor": [[-1.65, -0.51, 0.15], [-0.57, -2.44, 0.18], [0.16, 0.19, -1.72]]}, {"site": "O2", "mean": -1.92, "tensor": [[-1.74, -0.13, -0.41], [-0.15, -1.58, -0.01], [-0.47, 0.05, -2.43]]}, {"site": "O3", "mean": -1.86, "tensor": [[-1.62, -0.23, 0.08], [-0.23, -1.72, 0.46], [0.07, 0.42, -2.25]]}, {"site": "O4", "mean": -1.91, "tensor": [[-1.54, -0.06, -0.11], [-0.05, -1.75, 0.55], [-0.09, 0.44, -2.44]]}, {"site": "O5", "mean": -1.78, "tensor": [[-1.5, -0.88, -0.58], [-0.92, -2.11, -0.33], [-0.62, -0.34, -1.73]]}], "infrared_active_frequencies_cm-1": [64, 77, 127, 132, 141, 149, 174, 199, 211, 218, 235, 242, 417, 446, 610, 640, 730, 744, 782, 1001, 1119, 1220, 1346, 1381], "permittivity_that_each_adds": [0.02, 0.02, 1.06, 0.95, 1.28, 0.39, 0.91, 0.35, 0.35, 0.23, 0.08, 0.16, 0.01, 0.0, 0.07, 0.0, 0.05, 0.0, 0.0, 0.0, 0.2, 0.0, 0.18, 0.02], "other_optical_frequencies_cm-1": [60, 80, 84, 85, 90, 117, 132, 146, 152, 188, 200, 206, 221, 225, 264, 421, 440, 611, 639, 731, 744, 784, 999, 1118, 1222, 1335, 1426], "highest_polar_longitudinal_frequency_cm-1": 1470}, "ground_state": {"method": "r²SCAN", "program": "dft", "energy_above_hull_meV_per_atom": 9, "magnetic_order": "none"}, "notes_on_the_results": {"notes": ["Of the 6.35 that the ions add to the mean permittivity, 1.28 comes from the vibration at 141 cm⁻¹ (kinetic energy 70% O and 20% Ba), 1.06 from that at 127 cm⁻¹ (60% Ba and 33% O) and 0.95 from that at 132 cm⁻¹ (48% Ba and 45% O). The polar vibrations' mean frequency, weighted by what each adds and taken over inverse squares, is 156 cm⁻¹.", "The lowest optical vibration's kinetic energy is 57% Ba and 36% O, and the highest one's 73% B and 27% O.", "The structure's symmetry forbids piezoelectricity."]}, "run_times": {"this_property": ["r²SCAN DFPT Γ-point phonons, permittivity and Born charges with their ground state (18 atoms, 36 k-points, further k-points of its own for the field's response): 26 s on 16 vCPUs (AMD EPYC)."]}}